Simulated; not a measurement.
{"formula": "Cs2AgVS4", "space_group": "Fddd", "property": "the gap and the moments in a hybrid functional", "method": {"name": "a hybrid functional, starting from the crystal as relaxed in r²SCAN+rVV10", "program": "dft", "settings": {"hybrid": "B3LYP"}, "run_in": "B3LYP", "as_run": ["The DFT code calculated the crystal as relaxed in r²SCAN+rVV10, with no atom moved, in B3LYP, which has 20% exact exchange at every range, with parameters fitted to molecules."], "in_general": "Bands and any moments are made self-consistent in the hybrid from the ground state's magnetic order, with atoms held and without spin–orbit coupling. The less a crystal screens, the more exact exchange it needs. In our tests against 125 nonmagnetic solids' measured gaps, HSE06 was mostly nearer where PBE0 gave under 5 eV, which averaged 0.5 too wide. PBE0 was nearer above. Beyond 6.5 eV both fell short. The DFT code gives the levels and the moments, and our own scripts find the band edges among them."}, "notes": ["The DFT code calculated the crystal as relaxed in r²SCAN+rVV10, with no atom moved, in B3LYP, which has 20% exact exchange at every range, with parameters fitted to molecules."], "structure": {"origin_choice": 2, "cell": {"a": 5.812, "b": 13.916, "c": 23.981}, "sites": [["Cs", "16g", 0.125, 0.125, 0.4448], ["Ag", "8a", 0.125, 0.125, 0.125], ["V", "8b", 0.125, 0.125, 0.625], ["S", "32h", 0.0799, 0.2823, 0.9283]], "relaxed_in": "r²SCAN+rVV10", "starting_structure": "a measured one from the Crystallography Open Database"}, "values": {"band_gap_by_B3LYP_in_eV": 2.78}, "notes_on_the_results": {"notes": ["Band gap (B3LYP): 2.78 eV, indirect, from a point near k = (0.52, 0, 0.05) to Γ. The least direct gap is 2.97 eV, at a point near k = (0.52, 0, 0.05). r²SCAN+rVV10's own gap is 1.61 eV, and its least direct gap is 1.79 eV. Here k is in the reciprocal axes of the conventional cell."]}, "run_times": {"this_calculation": ["B3LYP single point with band energies (16 atoms, 24 k-points, bands at 1 k-point): 53 s on 16 vCPUs (Intel Xeon)."]}}